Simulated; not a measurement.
{"formula": "Ba3AlSb3", "space_group": "Cmce", "property": "Seebeck coefficient against doping and temperature", "of": {"carriers": "holes"}, "method": {"name": "Boltzmann equation at a constant relaxation time, on HSE06's bands with spin–orbit coupling, as our own script fitted them to its levels and r²SCAN's", "program": "The DFT code and BoltzTraP2 26.3.1", "known_error": "In our tests on 16 doped crystals with gaps under 1 eV in r²SCAN, it missed 66 measured coefficients by 20 μV/K in the median, and nine in ten by under 70. Our checks add no k-points between the lines that a note describes, so a value can occasionally be off by several times what they show, above all where many bands cross near an edge, as in a supercell."}, "notes": ["Each mass is that of one parabolic band with as many holes and the same conductivity or Seebeck coefficient. Those are of the holes alone, and count the undoped crystal's own among them.", "The values without an axis are for grains of all orientations side by side.", "While one sign of carrier conducts, the coefficient depends on how the relaxation time changes with energy, and not on its length. The second set of values has scattering in proportion to the density of states, which in doped crystals missed measurements by more, nearly always falling short, and sometimes had the wrong sign.", "Doping only moves the Fermi level in the static crystal's bands, which is crude at 10²¹ per cm³. Phonon drag and polarons are left out, and whether the crystal can be so doped or so heated isn't calculated.", "The remaining notes are on the crystal's structure and ground state.", "Without spin–orbit coupling, a narrow gap in r²SCAN+rVV10 of a compound of Sb, Te, Hg or Tl can be too wide as well as too narrow.", "With spin–orbit coupling a gap in r²SCAN+rVV10 is usually too narrow, so it needn't be nearer the real one than the gap without."], "caution": "Some of these results are doubtful; see the notes after them.", "structure": {"cell": {"a": 21.16, "b": 7.212, "c": 14.128}, "sites": [["Ba", "8f", 0, 0.1845, 0.1483], ["Ba", "16g", 0.1744, 0.1941, 0.8707], ["Al", "8d", 0.415, 0, 0], ["Sb", "8f", 0, 0.2049, 0.3989], ["Sb", "16g", 0.1589, 0.1996, 0.6197]], "relaxed_in": "r²SCAN+rVV10", "starting_structure": "a calculated one from the Materials Project"}, "values": {"net_doping_per_cm3": [1e+18, 1e+19, 1e+20, 1e+21], "seebeck_coefficient_microvolt_per_K": {"300 K": [467, 279, 133, 40], "600 K": [599, 404, 221, 72], "900 K": [342, 458, 272, 99]}, "seebeck_coefficient_with_scattering_by_density_of_states_microvolt_per_K": {"300 K": [371, 184, 53, 10], "600 K": [492, 298, 125, 19], "900 K": [82, 357, 183, 36]}, "seebeck_coefficient_by_axis_microvolt_per_K": {"a": {"300 K": [500, 309, 147, 36], "600 K": [616, 420, 232, 63], "900 K": [289, 461, 274, 89]}, "b": {"300 K": [492, 304, 156, 48], "600 K": [627, 431, 245, 87], "900 K": [413, 483, 294, 115]}, "c": {"300 K": [448, 258, 113, 33], "600 K": [572, 377, 197, 58], "900 K": [305, 434, 249, 82]}}, "conductivity_over_relaxation_time_1e18_per_ohm_m_s": {"300 K": [0.048, 0.47, 4.1, 27], "600 K": [0.037, 0.37, 3.4, 23], "900 K": [0.048, 0.29, 2.7, 20]}, "conductivity_over_relaxation_time_by_axis_1e18_per_ohm_m_s": {"a": {"300 K": [0.021, 0.21, 2.2, 17], "600 K": [0.02, 0.2, 2.0, 14], "900 K": [0.029, 0.17, 1.6, 12]}, "b": {"300 K": [0.039, 0.39, 4.0, 34], "600 K": [0.038, 0.38, 3.8, 31], "900 K": [0.053, 0.34, 3.3, 27]}, "c": {"300 K": [0.083, 0.79, 6.0, 29], "600 K": [0.053, 0.52, 4.5, 25], "900 K": [0.062, 0.36, 3.3, 21]}}, "undoped_seebeck_coefficient_microvolt_per_K": {"600 K": -23, "900 K": -43}, "undoped_seebeck_coefficient_with_scattering_by_density_of_states_microvolt_per_K": {"600 K": -311, "900 K": -253}, "undoped_seebeck_coefficient_by_axis_microvolt_per_K": {"a": {"600 K": -180, "900 K": -109}, "b": {"600 K": 64, "900 K": 47}, "c": {"600 K": -5, "900 K": -79}}, "undoped_conductivity_over_relaxation_time_1e18_per_ohm_m_s": {"600 K": 0.0016, "900 K": 0.04}, "undoped_conductivity_over_relaxation_time_by_axis_1e18_per_ohm_m_s": {"a": {"600 K": 0.0011, "900 K": 0.027}, "b": {"600 K": 0.0015, "900 K": 0.041}, "c": {"600 K": 0.0021, "900 K": 0.053}}, "undoped_carriers_of_each_sign_per_cm3": {"600 K": 2e+16, "900 K": 6.2e+17}, "fermi_level_below_the_valence_band_top_eV": {"300 K": [-0.07, 0.0, 0.08, 0.25], "600 K": [-0.21, -0.09, 0.04, 0.24], "900 K": [-0.37, -0.22, -0.03, 0.21]}, "conductivity_mass_in_electron_masses": {"300 K": [0.59, 0.6, 0.69, 1.1], "600 K": [0.76, 0.77, 0.83, 1.2], "900 K": [0.98, 0.98, 1.0, 1.4]}, "seebeck_mass_in_electron_masses": {"300 K": [0.82, 0.86, 1.1, 1.3], "600 K": [1.1, 1.2, 1.2, 1.2], "900 K": [1.2, 1.2, 1.3, 1.2]}, "highest_power_factor_over_relaxation_time_1e10_W_per_m_K2_s": {"300 K": 8.0, "600 K": 20, "900 K": 26}, "doping_at_that_power_factor_per_cm3": {"300 K": 3e+20, "600 K": 3e+20, "900 K": 4e+20}, "seebeck_coefficient_at_that_power_factor_microvolt_per_K": {"300 K": 90, "600 K": 148, "900 K": 174}, "with_a_coefficient_of_at_least_100_microvolt_per_K": {"highest_power_factor_over_relaxation_time_1e10_W_per_m_K2_s": {"300 K": 8.0}, "doping_at_that_power_factor_per_cm3": {"300 K": 2e+20}, "seebeck_coefficient_at_that_power_factor_microvolt_per_K": {"300 K": 100}}, "gap_of_these_bands_eV": 0.8}, "ground_state": {"method": "r²SCAN+rVV10", "program": "dft", "energy_above_hull_meV_per_atom": 0, "magnetic_order": "none"}, "notes_on_the_results": {"notes": ["The bands are r²SCAN's, corrected by a fit to HSE06's own levels at 34 k-points. Near the edges the fit misses a point that is left out of it by about 3 meV, on average.", "The bands have a gap of 0.80 eV, against a gap of 0.62 eV in r²SCAN with spin–orbit coupling.", "The sums count the calculated bands' states within 1.2 eV of the band edges, with BoltzTraP2's limit on the Fermi function's argument (fd._FD_XMAX) set to 60. For the second set, our script finds the mean squared velocity at each energy in bins of 0.005 meV, on up to eight randomly shifted k-meshes.", "BoltzTraP2 interpolated the bands from 203 k-points that symmetry leaves distinct, and misses further points near the edges by about 1 meV. The crystal's lattice planes lie up to 14.1 Å apart, so each k-point near a band edge was put on a line of 12 across the zone, at right angles to those planes. As a check, the sums were repeated with lines of half as many, and with a Fourier series that is smoother from one line to the next, each time with other random shifts. That changes the given tables of Seebeck coefficients and conductivities by 2% or less, with a coefficient's size taken as at least 86 μV/K and at most 500.", "The undoped crystal's own electrons and holes change the coefficient by 10 μV/K or more up to 10¹⁸ per cm³ at 900 K, and the second set's often at heavier doping and lower temperature too. Those values hang on the gap, and on giving electrons and holes the same relaxation time.", "The undoped values hang on the gap, and the coefficient above all on the assumption that electrons and holes have the same relaxation time. At 600 K they hold only for a perfect crystal, since a real one's defects can outnumber so few carriers. At 300 K so few carriers cross the gap that they aren't given.", "The highest power factor is sought among the dopings of 10¹⁷ to 10²¹ per cm³ that give the coefficient the carriers' own sign, and leave the Fermi level within 0.5 eV of the gap. At 300 K its coefficient is under 100 μV/K in size, so the carriers' own conduction of heat would leave a poor thermoelectric.", "The remaining notes are on the crystal's structure and ground state.", "Learned potentials relaxed some other structures of this formula and put them higher, and DFT didn't calculate them, so one may still be lower.", "The ground state's band edges weren't searched for again with spin–orbit coupling, so its gap with that may be too wide."]}, "run_times": {"this_property": ["r²SCAN single point (28 atoms, 12 k-points): 27 s on 4 vCPUs (AMD EPYC).", "r²SCAN single point (28 atoms, 45 k-points): 19 s on 16 vCPUs (AMD EPYC).", "r²SCAN single point with band energies, 2 runs (28 atoms, 24 k-points): 15 s (bands at 4 k-points) and 40 s (bands at 49 k-points) on 16 vCPUs (AMD EPYC).", "r²SCAN+SOC single point with band energies, 6 runs (28 atoms, 16 k-points): from 39 s (bands at 17 k-points) to 3.7 min (bands at 27 k-points) on 16 vCPUs, summing to 9.6 min.", "Gaussian-process model of a hybrid's correction to the bands, 3 runs: 1 to 2 s each on 4 vCPUs (AMD EPYC), summing to 4 s.", "HSE06+SOC single point with band energies, 5 runs (28 atoms, 6 k-points, bands at 6 k-points, light settings): 4.7 to 9.9 min each on 32 vCPUs (Intel Xeon), summing to 37 min.", "r²SCAN+SOC single point with band energies, 3 runs (28 atoms, 16 k-points, bands at 44 k-points): 3.4 to 5.9 min each on 16 vCPUs (Intel Xeon), summing to 13 min.", "BoltzTraP2, band interpolation and Boltzmann transport, 3 runs (28 atoms, 23 bands): from 6 s to 7 s (both of those: 203 irreducible k-points) on 4 vCPUs (AMD EPYC), summing to 19 s.", "Together these used 26 vCPU-hours."]}}